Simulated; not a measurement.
{"formula": "RuSb2", "space_group": "Pnnm", "property": "relaxed structure and ground state", "method": {"name": "r²SCAN+D3", "program": "dft", "in_general": "The crystal is relaxed with density functional theory in a plane-wave PAW code, using r²SCAN+D3, with spin. That is r²SCAN, a meta-GGA functional, with the D3(BJ) correction for dispersion forces. DFT starts from a learned potential's guess (PET-MAD or PET-OMat) where that lies near the starting structure, and from the starting structure too where the guess goes far. A few collinear magnetic orders are tried wherever a moment survives, and the relaxation keeps the starting symmetry unless such an order lowers it. All this is at 0 K, for perfectly ordered crystals, without zero-point energy, spin–orbit coupling or a Hubbard U. D3 adds an attraction between pairs of atoms, whose strength goes by their elements and their numbers of neighbours. It is used with Becke–Johnson damping and without its three-body term. D4 has one, but its pair terms differ too, since they depend on charges and have other fitted numbers. In the binding between layers, chains or molecules, that difference outweighed the triples in about half of 38 crystals that we compared. For some elements the pairs' strength can change abruptly with the number of neighbours, which put steps of up to 75 meV per atom in the energies of their measured crystals as we scaled the cells. Such steps turned up with Cr, Mn, Fe, Co, Ni, Ge, Mo, Tc, Ru, Pd, In, Sn, W, Re, Tl and Pb, though seldom with some of them."}, "notes": ["The dispersion term of r²SCAN+D3 can change abruptly with an atom's number of neighbours. As we scaled measured crystals' cells, this put steps of up to 7 meV per atom in the energies of some with Ru. We didn't check this crystal or its elements' references for such a step. One could make its cell and energy wrong."], "structure": {"cell": {"a": 5.955, "b": 6.683, "c": 3.19}, "sites": [["Ru", "2a", 0, 0, 0], ["Sb", "4g", 0.1819, 0.3587, 0]], "relaxed_in": "r²SCAN+D3", "starting_structure": "a measured one from the Crystallography Open Database", "before_relaxation": {"space_group": "Pnnm", "cell": {"a": 5.951, "b": 6.674, "c": 3.179}, "sites": [["Ru", "2a", 0, 0, 0], ["Sb", "4g", 0.1812, 0.359, 0]]}}, "values": {"volume_Å3_per_atom": 21.16, "density_g_per_cm3": 9.01, "formation_energy_eV_per_atom": -0.31, "band_gap_eV": 0.15, "least_direct_gap_eV": 0.61, "magnetic_order": "none"}, "measured": ["Measured at an unlisted temperature: a = 5.951 Å, b = 6.674 Å and c = 3.179 Å (Acta Chemica Scandinavica A 31, 253, 1977; COD 9009915). The relaxed volume is 0.6% larger. In the measured cell, the relaxed fractional coordinates put every atom within 0.01 Å of its measured place."], "notes_on_the_results": {"notes": ["Relaxed RuSb₂: space group Pnnm, 6 atoms in the primitive cell, 21.16 Å³ per atom, 9.01 g/cm³", "Neighbours: Ru has 6 Sb (2 at 2.63 and 4 at 2.65 Å) and 2 Ru at 3.19 Å. Sb has 3 Ru (1 at 2.63 and 2 at 2.65 Å) and 3 Sb (1 at 2.87 and 2 at 3.19 Å).", "Formation energy: −0.310 eV per atom, from hcp Ru (space group P6_3/mmc) and rhombohedral Sb (space group R-3m).", "Magnetism: no moments survive from a start with parallel spins.", "Band gap (r²SCAN+D3): 0.15 eV, indirect, from the zone-boundary point k = (0.5, 0.5, 0.5) to a point near k = (0, 0, 0.28). The least direct gap is 0.61 eV, at a point near k = (0, 0.3, 0.27). Here k is in the reciprocal axes of the conventional cell."]}, "run_times": {"this_calculation": ["r²SCAN+D3 single point, 3 runs (6 atoms): from 10 s (320 k-points) to 13 s (384 k-points) on 4 vCPUs, summing to 34 s.", "r²SCAN+D3 relaxation (6 atoms, 160 k-points, 6 steps): 27 s on 4 vCPUs (AMD EPYC).", "r²SCAN+D3 single point with band energies, 2 runs (6 atoms, 168 k-points): 11 s (bands at 25 k-points) and 13 s (bands at 167 k-points) on 4 vCPUs.", "s-dftd3, D3 dispersion energies at several volumes (6 atoms): 2 s on 4 vCPUs (Intel Xeon).", "Together these used 5.8 vCPU-minutes."]}}